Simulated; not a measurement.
{"material": "amorphous SiO₂/largely crystalline HfO₂ with an oxide layer of Ga", "family": "dipole layers between amorphous silica and largely crystalline hafnia", "design": {"dopant": "Ga", "codopant": null, "share": 50}, "added_cations_1e14_per_cm2": {"Ga": 7.26}, "method": "Learned potentials made this structure. NEP89 quenched the two films, and PET-MAD relaxed them, and then, with every mass set to 25 u, melted the middle of the stack at 5000 K, held it at 3200 K for 4.5 ps, cooled it to 1400 K in 9 ps and then to 100 K, and relaxed it. r²SCAN at 500 eV (PAW, Γ point, dipole correction) then relaxed it for up to 12 steps, towards 0.12 eV/Å. Atoms tagged 0 stayed where the potentials put them, and those tagged 2 moved as one body. The undoped stacks' and crystalline oxides' values were calculated beforehand in the DFT code, with the same PAW files. A threshold shift is the vacuum step of a blank, which is the same stack with a layer of HfO₂, less this stack's.", "check_against_measurements": "This method missed its check: for six elements, differences between mean shifts were 0.32 V off, where 0.25 was allowed and predicting no change gives 0.44. That supports a large change's direction, and not its size. The other quantities are unchecked. No measured shift was compared for Ga.", "limits": "There is no silicon channel, gate metal or fixed charge, and the layer was put at the interface by hand. The potentials have no explicit long-range electrostatics. PET-MAD's energies favour large dipoles more than r²SCAN's do, so it probably exaggerates differences between layers. The slab's free faces can set its gap. The melt's height is fixed by an assumed volume for each oxide, which the added thickness mostly repeats.", "note": "This is one small glass. Its step scatters from glass to glass by 0.6 to 1.2 V, depending on the layer, so only the mean of many is a prediction. A state's shares are as the DFT code divides it among the atoms, and another division would give other shares.", "zero_of_the_shifts": "The blank only adds HfO₂ to HfO₂, which should shift nothing, yet its vacuum step lies 0.26 ± 0.05 V from that of the stack with no layer, for an unknown cause. So the zero of these shifts is unsure by about that much, and those from the blank were mostly more negative than the measured ones.", "threshold_shift_of_all_cells_V": {"mean": 0.137, "standard_error": 0.067, "cells": 128, "mean_from_the_stack_with_no_layer": 0.402}, "r2SCAN": {"vacuum_step_hafnia_less_silica_eV": -2.841, "slab_gap_eV": 3.713, "highest_filled_state_shares": {"Si": 0.02, "O": 0.96, "Hf": 0.0, "Ga": 0.01}, "lowest_empty_state_shares": {"Si": 0.0, "O": 0.4, "Hf": 0.6, "Ga": 0.0}, "threshold_shift_V": 1.445, "largest_force_left_eV_per_angstrom": 0.071, "dopants": {"Ga": {"effective_coordination_number": 3.81, "oxygen_bond_angstrom": 1.834, "share_of_its_oxygens_on_Si": 0.37, "share_of_its_oxygens_on_Hf": 0.59}}, "Si_O_Si_bridges": 40, "oxygens_on_one_Si": 16, "O_O_bonds": 0}, "structure_from_the_learned_potentials": {"cell_angstrom": [10.5, 10.5, 28.0], "elements": "Si O O Si O O O O O O O O O O Si O O O O Si O Si O Si O O O Si O O Si O Si Si O O O O O Si O O Si Si Si Si Si O O O O O O Si Si O O O Si Si Si Si O O O O O O Si Si O O O O Hf O O Hf Hf O O Hf O O O O O Hf Hf O O Hf Hf O O Hf O O O O O Hf O O O Hf Hf Hf O O Hf O O O Hf O O O O O O O O Hf O Hf Hf Hf Hf O O O O O O O O Hf Hf Hf Hf O O O O O Ga O O Ga Ga O Ga O O Ga O Ga O Ga O Ga O O", "tags": "10011111001101001000000010101101100110010001010000011001001111001111100122122122222111111222112121112121222112121222112211221121211122121222111111111111111111111111", "positions_angstrom": [[5.887, 5.759, 9.559], [6.033, 1.217, 6.078], [3.886, 8.082, 8.394], [5.79, 7.82, 13.185], [0.866, 1.828, 11.505], [10.057, 7.324, 11.124], [10.003, 0.318, 9.831], [7.0, 4.743, 10.074], [4.447, 2.524, 7.804], [1.002, 2.716, 5.041], [4.469, 6.833, 13.213], [7.515, 2.821, 11.711], [8.086, 0.843, 7.764], [1.475, 7.776, 9.506], [3.244, 1.565, 8.334], [6.092, 9.52, 7.61], [1.788, 5.928, 11.349], [9.304, 9.105, 7.812], [6.905, 5.936, 5.806], [1.547, 9.244, 5.645], [5.449, 5.414, 8.057], [9.769, 4.477, 8.274], [0.288, 3.91, 7.173], [2.596, 6.413, 5.768], [5.925, 1.982, 13.658], [10.462, 9.365, 5.366], [7.865, 9.496, 9.964], [6.982, 0.121, 6.78], [4.032, 7.38, 16.279], [4.65, 5.665, 10.59], [2.14, 1.703, 5.656], [9.184, 4.725, 11.668], [1.052, 1.324, 15.517], [4.805, 9.402, 8.581], [7.857, 9.764, 5.712], [9.039, 3.442, 9.322], [3.144, 0.593, 12.126], [8.753, 5.523, 7.583], [1.642, 5.239, 5.17], [2.501, 1.925, 11.394], [5.622, 3.816, 5.905], [9.032, 7.354, 5.749], [8.516, 5.862, 6.019], [7.209, 2.937, 13.341], [4.952, 2.414, 6.254], [10.41, 0.485, 11.424], [9.152, 8.893, 6.177], [4.192, 6.049, 5.748], [2.104, 0.169, 5.104], [2.278, 7.878, 5.063], [9.487, 4.816, 5.158], [2.852, 1.903, 9.822], [0.884, 9.874, 12.154], [5.515, 5.344, 6.421], [2.284, 7.912, 8.145], [5.325, 9.364, 10.128], [2.138, 6.531, 7.323], [2.01, 1.713, 7.292], [8.818, 10.244, 8.872], [2.158, 10.225, 13.106], [0.719, 6.563, 10.283], [8.21, 3.901, 10.699], [3.814, 0.082, 8.172], [1.738, 9.137, 7.248], [0.199, 5.432, 9.254], [9.105, 0.462, 12.349], [6.6, 7.216, 9.418], [3.101, 3.284, 11.988], [6.687, 8.489, 10.398], [0.465, 4.179, 5.583], [3.65, 2.209, 5.306], [2.504, 8.848, 13.858], [7.303, 10.146, 22.893], [2.055, 3.135, 22.91], [7.574, 8.431, 18.865], [2.055, 10.14, 22.898], [4.498, 6.632, 22.959], [2.207, 8.279, 18.876], [5.927, 3.136, 21.419], [9.742, 3.139, 22.956], [7.302, 3.143, 22.886], [0.682, 10.141, 21.426], [9.744, 6.643, 22.95], [8.387, 5.576, 16.653], [7.507, 10.187, 14.812], [8.624, 3.471, 18.837], [6.206, 3.221, 19.311], [3.424, 5.212, 12.073], [7.464, 5.104, 18.663], [2.054, 6.643, 22.909], [4.498, 3.13, 22.954], [0.684, 3.142, 21.435], [2.18, 4.828, 18.802], [8.751, 6.722, 18.877], [10.067, 4.89, 21.141], [4.834, 3.209, 17.782], [2.091, 8.388, 20.946], [0.949, 10.179, 19.282], [3.488, 3.225, 19.271], [6.247, 10.187, 19.287], [7.339, 8.39, 20.941], [2.384, 1.3, 18.85], [10.066, 8.392, 21.135], [0.911, 6.601, 19.23], [2.094, 4.893, 20.953], [8.597, 8.391, 22.523], [3.347, 1.383, 22.532], [7.671, 1.521, 18.843], [0.885, 8.419, 17.364], [7.341, 4.898, 20.937], [5.071, 10.397, 17.482], [4.498, 10.133, 22.957], [1.379, 0.848, 17.068], [9.744, 10.141, 22.949], [8.594, 1.39, 22.52], [7.338, 1.391, 20.935], [5.334, 9.336, 13.17], [6.165, 6.764, 19.246], [10.066, 1.394, 21.136], [4.811, 1.384, 21.135], [3.473, 9.837, 18.666], [2.756, 5.175, 14.118], [4.816, 4.887, 21.144], [3.346, 8.382, 22.532], [8.882, 8.465, 16.845], [2.916, 7.152, 14.751], [8.594, 4.89, 22.524], [10.175, 10.116, 17.503], [5.928, 10.136, 21.424], [0.988, 2.906, 19.185], [1.239, 6.342, 15.802], [6.271, 8.491, 17.264], [2.091, 1.395, 20.947], [4.814, 8.384, 21.141], [8.464, 2.461, 14.257], [7.304, 6.642, 22.902], [3.108, 4.32, 17.008], [0.685, 6.641, 21.432], [5.933, 6.637, 21.429], [3.35, 4.884, 22.537], [10.193, 6.663, 17.262], [8.728, 10.093, 18.936], [9.33, 1.52, 17.561], [10.214, 0.348, 15.387], [9.222, 6.491, 14.138], [6.312, 1.594, 17.383], [7.371, 8.608, 15.705], [6.678, 7.328, 14.558], [4.852, 10.26, 15.62], [9.323, 6.338, 12.389], [5.759, 0.282, 14.155], [6.877, 4.476, 13.823], [7.806, 5.603, 14.866], [3.404, 6.586, 18.764], [5.806, 5.02, 17.38], [8.889, 0.72, 14.115], [0.845, 2.932, 15.646], [10.161, 3.123, 17.845], [1.978, 0.867, 14.31], [1.832, 4.52, 15.608], [3.798, 1.525, 17.434], [4.959, 6.688, 17.683], [6.812, 7.75, 11.886], [0.449, 4.752, 17.556]]}, "structure_after_r2SCAN": {"cell_angstrom": [10.5, 10.5, 28.0], "elements": "Si O O Si O O O O O O O O O O Si O O O O Si O Si O Si O O O Si O O Si O Si Si O O O O O Si O O Si Si Si Si Si O O O O O O Si Si O O O Si Si Si Si O O O O O O Si Si O O O O Hf O O Hf Hf O O Hf O O O O O Hf Hf O O Hf Hf O O Hf O O O O O Hf O O O Hf Hf Hf O O Hf O O O Hf O O O O O O O O Hf O Hf Hf Hf Hf O O O O O O O O Hf Hf Hf Hf O O O O O Ga O O Ga Ga O Ga O O Ga O Ga O Ga O Ga O O", "tags": "10011111001101001000000010101101100110010001010000011001001111001111100122122122222111111222112121112121222112121222112211221121211122121222111111111111111111111111", "positions_angstrom": [[5.947, 5.912, 9.496], [6.033, 1.217, 6.078], [3.886, 8.082, 8.394], [5.599, 8.03, 12.967], [0.839, 2.086, 11.377], [10.041, 7.29, 11.135], [10.018, 0.49, 9.686], [7.27, 5.194, 10.038], [4.447, 2.524, 7.804], [1.002, 2.716, 5.041], [4.283, 7.062, 13.089], [7.141, 3.103, 11.498], [8.086, 0.843, 7.764], [1.425, 7.819, 9.482], [3.244, 1.565, 8.334], [6.092, 9.52, 7.61], [1.823, 5.98, 11.258], [9.304, 9.105, 7.812], [6.905, 5.936, 5.806], [1.547, 9.244, 5.645], [5.449, 5.414, 8.057], [9.769, 4.477, 8.274], [0.288, 3.91, 7.173], [2.596, 6.413, 5.768], [5.472, 2.312, 13.317], [10.462, 9.365, 5.366], [7.929, 9.573, 9.979], [6.982, 0.121, 6.78], [3.598, 7.936, 16.237], [4.769, 5.734, 10.587], [2.14, 1.703, 5.656], [9.202, 4.586, 11.753], [0.678, 1.695, 15.182], [4.805, 9.402, 8.581], [7.857, 9.764, 5.712], [8.989, 3.456, 9.308], [3.026, 0.732, 12.084], [8.753, 5.523, 7.583], [1.642, 5.239, 5.17], [2.473, 2.099, 11.333], [5.622, 3.816, 5.905], [9.032, 7.354, 5.749], [8.516, 5.862, 6.019], [6.748, 3.28, 13.089], [4.952, 2.414, 6.254], [10.311, 0.812, 11.257], [9.152, 8.893, 6.177], [4.192, 6.049, 5.748], [2.104, 0.169, 5.104], [2.278, 7.878, 5.063], [9.487, 4.816, 5.158], [2.876, 1.993, 9.797], [0.64, 10.136, 12.041], [5.515, 5.344, 6.421], [2.284, 7.912, 8.145], [5.33, 9.508, 10.115], [2.138, 6.531, 7.323], [2.01, 1.713, 7.292], [8.84, 10.288, 8.825], [1.918, 10.444, 12.984], [0.703, 6.588, 10.244], [8.178, 4.022, 10.638], [3.814, 0.082, 8.172], [1.738, 9.137, 7.248], [0.179, 5.425, 9.267], [8.96, 1.012, 12.077], [6.502, 7.422, 9.26], [3.106, 3.418, 11.961], [6.684, 8.62, 10.314], [0.465, 4.179, 5.583], [3.65, 2.209, 5.306], [2.234, 9.048, 13.69], [6.841, 10.54, 22.509], [1.593, 3.529, 22.527], [7.151, 8.841, 18.482], [1.594, 10.533, 22.515], [4.037, 7.026, 22.576], [1.814, 8.647, 18.474], [5.466, 3.529, 21.035], [9.281, 3.533, 22.573], [6.841, 3.536, 22.503], [0.221, 10.534, 21.043], [9.282, 7.036, 22.567], [7.942, 5.863, 16.396], [7.137, 10.586, 14.396], [8.16, 3.841, 18.539], [5.745, 3.571, 18.941], [3.456, 5.334, 12.006], [7.055, 5.496, 18.282], [1.593, 7.036, 22.525], [4.037, 3.524, 22.571], [0.223, 3.535, 21.052], [1.697, 5.176, 18.443], [8.307, 7.132, 18.498], [9.606, 5.284, 20.757], [4.383, 3.556, 17.429], [1.63, 8.781, 20.563], [0.512, 10.547, 18.914], [3.029, 3.576, 18.921], [5.791, 10.597, 18.924], [6.878, 8.783, 20.558], [1.972, 1.668, 18.491], [9.604, 8.785, 20.751], [0.447, 6.978, 18.802], [1.632, 5.286, 20.57], [8.136, 8.784, 22.14], [2.885, 1.776, 22.148], [7.191, 1.88, 18.46], [0.501, 8.811, 16.982], [6.879, 5.291, 20.554], [4.625, 10.746, 17.042], [4.036, 10.526, 22.573], [0.919, 1.306, 16.766], [9.282, 10.534, 22.566], [8.132, 1.784, 22.137], [6.876, 1.784, 20.551], [5.116, 9.522, 12.892], [5.717, 7.181, 18.854], [9.605, 1.787, 20.753], [4.35, 1.777, 20.752], [3.033, 10.239, 18.305], [2.597, 5.438, 13.962], [4.355, 5.28, 20.76], [2.885, 8.776, 22.149], [8.568, 8.832, 16.444], [2.713, 7.421, 14.572], [8.133, 5.284, 22.14], [9.77, 10.508, 17.148], [5.467, 10.53, 21.041], [0.518, 3.302, 18.842], [0.967, 6.691, 15.509], [5.991, 9.088, 16.842], [1.629, 1.789, 20.563], [4.353, 8.778, 20.758], [7.962, 2.868, 14.085], [6.843, 7.035, 22.519], [2.698, 4.722, 16.704], [0.224, 7.034, 21.048], [5.472, 7.03, 21.046], [2.888, 5.277, 22.153], [9.805, 7.042, 16.844], [8.303, 10.48, 18.56], [8.862, 1.911, 17.194], [9.832, 0.742, 15.049], [8.992, 6.538, 14.061], [5.863, 1.951, 16.986], [7.087, 9.049, 15.334], [6.447, 7.613, 14.373], [4.349, 10.684, 15.186], [9.317, 6.252, 12.35], [5.329, 0.591, 13.735], [6.372, 4.83, 13.53], [7.385, 5.87, 14.617], [2.94, 6.882, 18.565], [5.36, 5.373, 17.024], [8.513, 1.177, 13.8], [0.491, 3.291, 15.146], [9.667, 3.503, 17.535], [1.71, 1.088, 14.15], [1.445, 4.848, 15.278], [3.349, 1.902, 17.053], [4.441, 6.926, 17.474], [6.716, 7.862, 11.782], [-0.007, 5.081, 17.133]]}, "run_times": ["melt and quench of 2 cells with the learned potential PET-MAD, 64 runs (164 atoms): 2,658 to 6,344 s each on 4 vCPUs (AMD EPYC, Intel Xeon).", "r²SCAN relaxation, 128 runs (164 atoms): 89 to 1,094 s each on 16 vCPUs (AMD EPYC, Intel Xeon).", "HSE06 single point, 4 runs (164 atoms): 358 to 728 s each on 16 vCPUs (AMD EPYC, Intel Xeon)."]}